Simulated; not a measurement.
{"formula": "InAlSb2", "space_group": "P-4m2", "property": "barrier to an ion's migration", "of": {"ion": "Sb", "charge": -3, "mechanism": "vacancy", "path": "the easiest"}, "method": {"name": "r²SCAN+rVV10 in a supercell, on paths from nudged elastic bands in the learned potential PET-MAD", "program": "The DFT code, with UPET 0.3.1 and ASE 3.30 for the paths", "known_error": "Ions with a charge of over 2, whose supercells err more, weren't tested against measurements, but plain r²SCAN missed 15 measured barriers of other vacancies by 0.12 eV on average."}, "notes": ["The values leave out spin–orbit coupling.", "The remaining notes are on the crystal's structure and ground state.", "Without spin–orbit coupling, a narrow gap in r²SCAN+rVV10 of a compound of Sb, Te, Hg or Tl can be too wide as well as too narrow.", "With spin–orbit coupling a gap in r²SCAN+rVV10 is usually too narrow, so it needn't be nearer the real one than the gap without."], "caution": "Some of these results are doubtful; see the notes after them.", "values": {"barrier_eV": null}, "structure": {"cell": {"a": 4.476, "c": 6.34}, "sites": [["In", "1a", 0, 0, 0], ["Al", "1c", 0.5, 0.5, 0.5], ["Sb", "2g", 0, 0.5, 0.2669]], "relaxed_in": "r²SCAN+rVV10", "starting_structure": "a calculated one from the Materials Project"}, "ground_state": {"method": "r²SCAN+rVV10", "program": "dft", "energy_above_hull_meV_per_atom": 8, "magnetic_order": "none"}, "notes_on_the_results": {"notes": ["No barrier is given, since with the charge of Sb as a simple ion, the vacancy's supercell has an empty level that is no higher than the top of the crystal's valence band, so the vacancy wouldn't keep that charge in r²SCAN+rVV10.", "The search ran in the learned potential PET-MAD, in a supercell of 64 atoms that repeats every 12.7 Å, with the crystal's lattice held. The vacancy is made by removing Sb³⁻, against a uniform background charge. A real vacancy may take a lower charge than that.", "Energies are counted from the vacancy's lowest form, and the potential's values, with the same correction for the cell's size, are in brackets. Those values and all of the potential's other figures below come from structures that the potential relaxed and DFT didn't. The hop calculated in r²SCAN+rVV10 is one of 4.33 Å along ⟨111⟩, with its saddle at 2.30 eV (1.86).", "The potential's own energies, on structures that it relaxed and DFT didn't, give 1.86 eV. Taken as they stand, DFT's give a path in the ab plane at 2.30 eV, which includes −0.13 eV for the cell's size, from structures that the potential relaxed and DFT didn't. That figure fails a check, so it may be far off, and doesn't count as a value.", "In the supercell the potential has 1.99 eV for the saddle that limits its own easiest path, and on the same structures, with no atom moved, a second potential, PET-OMat, has 1.53 eV.", "The remaining notes are on the crystal's structure and ground state.", "The crystal lies 8 meV per atom above another structure of this formula, one from Alexandria in space group I-42d."]}, "run_times": {"this_property": ["The learned potential PET-MAD, relaxations and nudged elastic bands for a vacancy's hops, then single points of the smaller cell in PET-OMat (63 atoms, at least 4 paths, minima and saddles relaxed again with 255 atoms): 80 min on 16 vCPUs (AMD EPYC).", "The learned potential PET-MAD, finite-difference Hessian to precondition DFT's steps, 2 runs (63 atoms): 56 to 59 s each on 4 vCPUs (AMD EPYC).", "r²SCAN+rVV10 single point, 9 runs (63 atoms, 1 k-point, charged cell): 12 to 16 s each on 16 vCPUs (AMD EPYC), summing to 2.1 min.", "Together these used 22 vCPU-hours."]}}